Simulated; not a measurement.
{"formula": "LiAl5Se8", "space_group": "P-42m", "property": "band gap", "method": {"name": "HSE06, without phonons or spin–orbit coupling, but for the values that name the coupling", "program": "dft", "known_error": "In our tests on 150 semiconductors to which it gave 1 to 4 eV, HSE06 missed the measured gap by 0.3 eV on average, and was up to about 1 eV too narrow in ionic ones."}, "values": {"band_gap_eV": 2.72, "gap_type": "indirect", "valence_top_at": "A", "conduction_bottom_at": "Γ", "least_direct_gap_eV": 3.04, "least_direct_gap_at": "Γ", "band_gap_with_spin_orbit_eV": 2.71}, "structure": {"cell": {"a": 5.43, "c": 11.436}, "sites": [["Li", "1a", 0, 0, 0], ["Al", "1b", 0.5, 0.5, 0.5], ["Al", "4m", 0, 0.5, 0.2524], ["Se", "4n", 0.237, 0.237, 0.3864], ["Se", "4n", 0.2601, 0.2601, 0.8668]], "relaxed_in": "r²SCAN+rVV10", "starting_structure": "a calculated one, made by putting other elements into a structure from the Materials Project or the Crystallography Open Database and relaxing it with the learned potential PET-OMat"}, "ground_state": {"method": "r²SCAN+rVV10", "program": "dft", "energy_above_hull_meV_per_atom": 12, "band_gap_eV": 2.24, "magnetic_order": "none"}, "notes_on_the_results": {"notes": ["The gap with spin–orbit coupling is HSE06's, less the 0.01 eV that the coupling takes from the gap in r²SCAN on this structure."]}, "run_times": {"this_property": ["HSE06 single point with band energies (14 atoms, 36 k-points, bands at 2 k-points): 43 s on 16 vCPUs (Intel Xeon).", "r²SCAN single point, 2 runs (14 atoms): 16 s (32 k-points) and 39 s (128 k-points) on 4 vCPUs (Intel Xeon).", "r²SCAN single point with band energies, 3 runs (14 atoms, 32 k-points): from 19 s (bands at 6 k-points) to 45 s (bands at 43 k-points) on 4 vCPUs (Intel Xeon), summing to 90 s.", "r²SCAN+SOC single point with band energies (14 atoms, 32 k-points, with a search for the band edges over many further k-points): 66 s on 16 vCPUs (Intel Xeon).", "Together these used 39 vCPU-minutes.", "Of these, the runs added for a study of the band edges with spin–orbit coupling (methods run: r²SCAN, r²SCAN+SOC) used 27 vCPU-minutes.", "A calculation may also rest on runs that weren't added for it."]}}